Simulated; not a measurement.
{"formula": "KAgO", "space_group": "I4/mmm", "property": "point defect", "of": {"defect": "Ag on K's site"}, "method": {"name": "HSE06 supercell at one k-point, with the atoms held where r²SCAN left them after a search in PBEsol, and corrected for its size", "program": "VASP 6.6.1, with our DFT code for the band gap and the permittivities, and pydefect 0.10.1 for the correction"}, "notes": ["Charges from +2 to −2 were calculated, in a supercell of 48 atoms whose images lie 10.9 Å apart. There, at one mean-value k-point, away from Γ, VASP relaxed 19 defect structures with PBEsol, and then, with r²SCAN, the best at each charge that the defect held. A relaxation stops, often at its first step in the second functional, once it is predicted to gain under 4 meV more in the first or 8 meV in the second, and that gain is counted. One that runs out of steps may have up to 50 meV left. The size correction (after Kumagai and Oba) uses a static permittivity of 5.0 to 6.3 by axis.", "Where Ag has a partly filled d or f shell, its levels are less sure, since its structures and spins come from semilocal functionals, and a hybrid too can misplace such a shell.", "An electron that might trap itself beside it wasn't sought. Only the nearest neighbours are listed, so longer bonds may be left out.", "The remaining notes are on the crystal's structure and ground state.", "r²SCAN puts Cu's and Ag's filled d levels too high, so such a compound's gap is typically 0.8 to 1.5 eV too narrow, and can close."], "caution": "Some of these results are doubtful; see the notes after them.", "structure": {"cell": {"a": 9.837, "c": 5.447}, "sites": [["K", "8i", 0.3213, 0, 0], ["Ag", "8h", 0.3513, 0.3513, 0], ["O", "8j", 0.2049, 0.5, 0]], "relaxed_in": "r²SCAN", "starting_structure": "a measured one from the Crystallography Open Database"}, "values": {"host_band_gap_eV": 2.94, "stable_charges": [0], "transition_levels": []}, "ground_state": {"method": "r²SCAN", "program": "our DFT code", "energy_above_hull_meV_per_atom": 0, "magnetic_order": "none"}, "notes_on_the_results": {"notes": ["VASP then ran HSE06 on three of the defect's structures and on the perfect cell, with the atoms held. Those are the states that were stable in r²SCAN or might become so, with any other spin that lay lowest in PBEsol but that neither of the two could hold, and the hybrid hasn't tested any other charge. The valence-band top is the perfect cell's highest level, moved by r²SCAN's step from its k-point to the true top, and the gap of 2.9 eV is HSE06's by our DFT code.", "The defect is neutral at every Fermi level, with no level found in the gap. No positive state was found to be stable in the gap. No negative state was found to be stable in the gap (though the crossing (0/−1) lies only 0.23 eV inside the conduction band).", "Counting from the valence-band top, the study from r²SCAN's energies, in the same gap, has no level in the gap.", "At a charge of 0, it has 2 O at 2.17 Å, where K had 4 O at 2.67 to 2.74 Å (of which 2 O are now 2.93 Å away).", "HSE06 often makes so wide a gap too narrow, by a few tenths of an eV or, in the widest, by over 2 eV, so levels may lie further from one edge or both than is given, and one just inside the true gap may be missed."], "on_the_method": {"known_error": "This sort of defect wasn't checked systematically, but donors' levels deeper than 0.1 eV were 0.3 eV from measured ones on average, and anion vacancies' 0.5 eV."}}, "run_times": {"this_property": ["Our DFT code, r²SCAN single point (12 atoms, 45 k-points): 5 s on 4 vCPUs (Intel Xeon).", "Our DFT code, HSE06 single point with band energies (12 atoms, 45 k-points, bands at 2 k-points): 47 s on 16 vCPUs (Intel Xeon).", "Our DFT code, r²SCAN single point with band energies (12 atoms, 81 k-points, bands at 4 k-points): 7 s on 4 vCPUs (Intel Xeon).", "Our DFT code, r²SCAN DFPT Γ-point phonons, permittivity and Born charges with their ground state (12 atoms, 81 k-points, further k-points of its own for the field's response): 36 s on 16 vCPUs (AMD EPYC).", "pydefect, finite-size charge corrections, 20 runs: 1 to 3 s each on 4 vCPUs, summing to 41 s.", "Its runs, timed or not, include those on the perfect crystal, and the semilocal search for the defect's structures."]}}